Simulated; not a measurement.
{"formula": "RbNaS", "space_group": "P4/nmm", "property": "point defect", "of": {"defect": "N on S's site"}, "method": {"name": "r²SCAN+rVV10 supercell at one k-point, searched from several starting structures in PBEsol, corrected for its size, and set against HSE06's band edges", "program": "VASP 6.6.1, with our DFT code for the band edges and the permittivity, our DFT code for the search for higher spins, and pydefect 0.10.1 for the correction", "known_error": "Twenty-four acceptors' levels were 0.26 eV from measured ones on average, and mostly too deep; formation energies were 0.5 eV off for Schottky and Frenkel pairs, nearly all in halides, and a like calculation of neutral oxygen vacancies was 0.8 eV off."}, "notes": ["Charges from +3 to −1 were calculated, in a supercell of 48 atoms whose images lie 12.0 Å apart. There, at one mean-value k-point, away from Γ, VASP relaxed 22 defect structures with PBEsol, and then, with r²SCAN+rVV10, the best at each charge that the defect held. A relaxation stops, often at its first step in the second functional, once it is predicted to gain under 4 meV more in the first or 8 meV in the second, and that gain is counted. One that runs out of steps may have up to 50 meV left. The size correction (after Kumagai and Oba) uses a static permittivity of 6.9 to 7.6 by axis.", "N₂ is taken as no richer than at 1000 K and 1 bar, and all else is at 0 K.", "The remaining notes are on the crystal's structure and ground state.", "The gap in r²SCAN+rVV10 is typically 20 to 30% too narrow, by our tests."], "caution": "The crystal's structure or ground state is in some doubt; see the notes after the results.", "values": {"host_band_gap_eV": 3.46, "stable_charges": null, "transition_levels": [{"charges": "+3/+1", "above_valence_band_eV": null, "below_conduction_band_eV": null}, {"charges": "+1/0", "above_valence_band_eV": null, "below_conduction_band_eV": null}, {"charges": "0/-1", "above_valence_band_eV": 2.84, "below_conduction_band_eV": 0.62}], "formation_energy_with_fermi_level_at_valence_band_top_eV": {"+3": null, "+2": null, "+1": null, "0": 2.4, "-1": 5.25}, "formation_energy_with_fermi_level_in_mid_gap_eV": 2.4, "growth_for_these_energies": {"favours_the_defect": "most", "chemical_potentials_from_elements_at_0_K_eV": {"N": -1.03, "S": -3.89}, "in_equilibrium_with": ["N₂ gas at 1000 K and 1 bar", "elemental Na", "elemental Rb"]}, "unpaired_electrons": {"+3": null, "+1": null, "0": 1, "-1": 0}, "capture_of_a_carrier": {"charge_before": -1, "captures": "hole", "zero_phonon_line_eV": 2.84, "relaxation_energy_eV": 0.56, "mean_phonon_energy_meV": 26, "huang_rhys_factor": null, "classical_barrier_to_nonradiative_capture_eV": null, "emission_peak_if_radiative_eV": 2.29, "emission_width_at_300_K_eV": 0.42}}, "structure": {"origin_choice": 2, "cell": {"a": 4.664, "c": 7.508}, "sites": [["Rb", "2c", 0.25, 0.25, 0.3509], ["Na", "2a", 0.75, 0.25, 0], ["S", "2c", 0.25, 0.25, 0.7943]], "relaxed_in": "r²SCAN+rVV10", "starting_structure": "a measured one from the Crystallography Open Database"}, "ground_state": {"method": "r²SCAN+rVV10", "program": "our DFT code", "energy_above_hull_meV_per_atom": 0, "magnetic_order": "none"}, "notes_on_the_results": {"notes": ["Aligned by the mean electrostatic potential, HSE06's valence-band top lies 0.41 eV below r²SCAN+rVV10's, and its conduction-band bottom 0.08 eV above r²SCAN+rVV10's, whose gap is 2.98 eV with the supercell's settings. Unless it is said below, a deep level stays put while those edges move, so its depth changes by that edge's shift.", "At a charge of −1, it has 4 Na at 2.46 Å and 5 Rb at 3.17 to 3.43 Å, where S had 4 Na at 2.80 Å and 5 Rb at 3.33 to 3.47 Å. At a charge of 0, with one unpaired electron and 92% of the atoms' spin on one N, it has 4 Na at 2.51 Å and 5 Rb at 3.23 to 3.57 Å, where S had 4 Na at 2.80 Å and 5 Rb at 3.33 to 3.47 Å. At a charge of +1, with two unpaired electrons and 92% of the atoms' spin on one N, it has 4 Na at 2.54 Å, where S had 4 Na at 2.80 Å and 5 Rb at 3.33 to 3.47 Å (of which 5 Rb are now 3.81 to 3.99 Å away), and lies 0.6 Å off the site. At a charge of +3, with two unpaired electrons and 92% of the atoms' spin on one N and one S, it has 1 S at 1.57 Å and 2 Na at 2.29 Å, where S had 4 Na at 2.80 Å and 5 Rb at 3.33 to 3.47 Å (of which 5 Rb are now 3.84 to 6.93 Å away and 2 Na are now 4.71 Å away), and lies 3.5 Å off the site.", "Where a closed shell's last filled and first empty orbitals lay close in energy and were at least partly localised, our DFT code relaxed it in r²SCAN+rVV10 both without spin and as a triplet. For the charge of +3, where they lay 0.00 eV apart, the triplet was then relaxed in VASP too, and there it lies 0.91 eV lower than the closed shell, and so takes its place. No state with opposed spins and no net moment was sought.", "At a charge of −1 the defect can capture a hole from the valence-band top, which frees 2.84 eV. The atoms then move, by 3.0 amu^½ Å in mass-weighted distance, and give 0.56 eV to phonons, so the emission peaks at 2.29 eV. Of that relaxation, 0.30 eV is the correction for the cell's size, mostly for the ions' polarisation beyond it. The motion and its forces are only those within the cell. By the forces that set off that motion, the phonons' mean energy is 26 meV. That makes the band 0.28 eV wide at half its height in the cold, and 0.42 eV at 300 K. The classical barrier to capture and the Huang–Rhys factor are too sensitive to the small forces that were left on the initial structure to be given. Any error in HSE06's gap passes into these energies. Stiff modes rule the phonons' mean energy, so a Huang–Rhys factor made from it would be a lower bound. The hole is taken from its band's edge, though by this method it first traps itself in this crystal, by 0.19 eV, which would lower the zero-phonon line by as much. In our tests in GaN, this method's emission peaks were 0.15 to 0.9 eV too low.", "The size correction reaches 2.1 eV, so the energy at a charge of +3 is less sure. Each charge's spin was chosen at a k-point that splits degenerate levels, and in PBEsol unless another came close there or a triplet was run as above, so a higher one may be the true one. At a charge of +3 it has moved so far that it is really an interstitial beside a vacancy. Only the nearest neighbours are listed, so longer bonds may be left out. HSE06 often makes so wide a gap too narrow, by a few tenths of an eV or, in the widest, by over 2 eV, so levels may lie further from one edge or both than is given, and one just inside the true gap may be missed. The edges' error also passes into the formation energies of charged states, and of those with a shallow or localised carrier.", "With two or more holes, this defect may have a lower structure than the search found, since the atoms around it can then bond or move in more ways than were tried. So the values that this is likeliest to change aren't given, and the others are for the structures that were found.", "The remaining notes are on the crystal's structure and ground state.", "Learned potentials relaxed some other structures of this formula and put them higher, and DFT didn't calculate them, so one may still be lower."]}, "run_times": {"this_property": ["Our DFT code, r²SCAN single point, 2 runs (6 atoms): 6 s (75 k-points) and 9 s (256 k-points) on 4 vCPUs (AMD EPYC).", "Our DFT code, r²SCAN single point with band energies, 3 runs (6 atoms, 75 k-points): from 4 s (bands at 5 k-points) to 10 s (bands at 63 k-points) on 4 vCPUs (AMD EPYC), summing to 22 s.", "Our DFT code, HSE06 single point (6 atoms, 32 k-points): 8 s on 16 vCPUs (Intel Xeon).", "Our DFT code, r²SCAN single point with band energies (6 atoms, 128 k-points, bands at 4 k-points): 5 s on 4 vCPUs (Intel Xeon).", "Our DFT code, r²SCAN DFPT Γ-point phonons, permittivity and Born charges with their ground state (6 atoms, 75 k-points, further k-points of its own for the field's response): 22 s on 4 vCPUs (Intel Xeon).", "pydefect, finite-size charge corrections, 27 runs: 2 to 3 s each on 4 vCPUs, summing to 60 s.", "Our DFT code, r²SCAN+rVV10 relaxation of a supercell's atoms, to compare its spins, 2 runs (48 atoms, 1 k-point): 2.7 min (2 steps) and 2.7 min (spin-polarised, 3 steps) on 4 vCPUs (Intel Xeon).", "Its runs, timed or not, include those on the perfect crystal, and any on an element, but not those behind its hull of competing phases."]}}